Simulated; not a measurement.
{"series": "N going under RhAl(110)", "what_changes": "the coverage", "about": "These values are gathered from the members' own records, and the series may have further members that aren't given here. A pair of members is compared in the methods that have both. The methods disagree on it if two put it in opposite orders, each by more than any stated margin, and it's otherwise too close to tell if one is within that margin. Signs are counted likewise. A percentage is null where the mean size is within the margin. Agreement between methods doesn't show that they're right.", "quantities": [{"quantity": "the shallow state's energy over that on the face, in eV", "methods_and_checks": ["Plane-wave PAW DFT in VASP 6.6.1, with its usual datasets at 450 eV. rev-vdW-DF2 made the structures, from the proposals of the learned potential PET-MAD. RPBE, BEEF-vdW and r²SCAN+rVV10 are single points on those, with all lengths scaled to each one's own lattice. The face is an ideal one, in a small cell with no other defect, and energies are electronic unless they say otherwise. The shallow zone is the first 2 to 3 Å under the face, and the deep one the next as many. The values are for one atom going under, while any others stay on the face. Our check against measurements, mostly quoted ones, had only lone atoms in pure metals, with no halogen and only two on a lattice site. It added the interstitials' zero-point energies. For the deepest H's energy against the enthalpy of solution in the bulk, in 14 cases (H), rev-vdW-DF2 was off by a mean 0.11 eV (24% of their mean size), and by 21% in the changes between them, which met our mark. The first figure is 42% in RPBE, 52% in BEEF-vdW and 23% in r²SCAN+rVV10. For the face's state against the deepest, beside the enthalpy of segregation, in 15 cases (C, S, Si and H), rev-vdW-DF2 was off by a mean 0.29 eV (23% of their mean size), and by 56% in the changes between them, which missed our mark. The first figure is 25% in RPBE, 25% in BEEF-vdW and 30% in r²SCAN+rVV10. Those on a lattice site were off by 0.70 eV (50%) and 0.75 eV (79%), against measurements that we had marked beforehand as weak. For the barriers against measured ones, most of which are of diffusion in the bulk and were set beside the inner hop's, in 15 cases (C, H, N and O), rev-vdW-DF2 was off by a mean 0.24 eV (18% of their mean size), and by 34% in the changes between them, which missed our mark. The first figure is 17% in RPBE, 19% in BEEF-vdW and 19% in r²SCAN+rVV10."], "members": [{"member": "1.3 on each nm²", "rev-vdW-DF2": 1.44, "RPBE": 1.66, "BEEF-vdW": 1.66, "r²SCAN+rVV10": 1.71}, {"member": "5.3 on each nm²", "note": "The state on the face isn't the lowest that was found. A structure with two guests bonded lies 1.24 eV lower, in rev-vdW-DF2 on the structures' mesh, and such structures weren't sought for themselves. The top before the deep state is mainly a motion of other atoms than the one that goes in, so its prefactors are rough.", "rev-vdW-DF2": 0.97, "RPBE": 1.18, "BEEF-vdW": 1.11, "r²SCAN+rVV10": 1.06}], "agreement": {"margin": 0.05, "all methods": {"on_each_member's_sign": {"agree": 2, "disagree": 0}, "on_each_pair's_order": {"agree": 1, "disagree": 0}}, "RPBE against rev-vdW-DF2": {"on_each_member's_sign": {"agree": 2, "disagree": 0}, "on_each_pair's_order": {"agree": 1, "disagree": 0}, "mean_difference": 0.215, "mean_absolute_difference_as_percent_of_the_mean_size": 17.8, "mean_absolute_difference_in_changes_between_members_as_percent_of_their_mean_size": 2.1}, "BEEF-vdW against rev-vdW-DF2": {"on_each_member's_sign": {"agree": 2, "disagree": 0}, "on_each_pair's_order": {"agree": 1, "disagree": 0}, "mean_difference": 0.18, "mean_absolute_difference_as_percent_of_the_mean_size": 14.9, "mean_absolute_difference_in_changes_between_members_as_percent_of_their_mean_size": 17.0}, "r²SCAN+rVV10 against rev-vdW-DF2": {"on_each_member's_sign": {"agree": 2, "disagree": 0}, "on_each_pair's_order": {"agree": 1, "disagree": 0}, "mean_difference": 0.18, "mean_absolute_difference_as_percent_of_the_mean_size": 14.9, "mean_absolute_difference_in_changes_between_members_as_percent_of_their_mean_size": 38.3}}}, {"quantity": "the deep state's energy over that on the face, in eV", "methods_and_checks": ["Plane-wave PAW DFT in VASP 6.6.1, with its usual datasets at 450 eV. rev-vdW-DF2 made the structures, from the proposals of the learned potential PET-MAD. RPBE, BEEF-vdW and r²SCAN+rVV10 are single points on those, with all lengths scaled to each one's own lattice. The face is an ideal one, in a small cell with no other defect, and energies are electronic unless they say otherwise. The shallow zone is the first 2 to 3 Å under the face, and the deep one the next as many. The values are for one atom going under, while any others stay on the face. Our check against measurements, mostly quoted ones, had only lone atoms in pure metals, with no halogen and only two on a lattice site. It added the interstitials' zero-point energies. For the deepest H's energy against the enthalpy of solution in the bulk, in 14 cases (H), rev-vdW-DF2 was off by a mean 0.11 eV (24% of their mean size), and by 21% in the changes between them, which met our mark. The first figure is 42% in RPBE, 52% in BEEF-vdW and 23% in r²SCAN+rVV10. For the face's state against the deepest, beside the enthalpy of segregation, in 15 cases (C, S, Si and H), rev-vdW-DF2 was off by a mean 0.29 eV (23% of their mean size), and by 56% in the changes between them, which missed our mark. The first figure is 25% in RPBE, 25% in BEEF-vdW and 30% in r²SCAN+rVV10. Those on a lattice site were off by 0.70 eV (50%) and 0.75 eV (79%), against measurements that we had marked beforehand as weak. For the barriers against measured ones, most of which are of diffusion in the bulk and were set beside the inner hop's, in 15 cases (C, H, N and O), rev-vdW-DF2 was off by a mean 0.24 eV (18% of their mean size), and by 34% in the changes between them, which missed our mark. The first figure is 17% in RPBE, 19% in BEEF-vdW and 19% in r²SCAN+rVV10."], "members": [{"member": "1.3 on each nm²", "rev-vdW-DF2": 2.29, "RPBE": 2.42, "BEEF-vdW": 2.43, "r²SCAN+rVV10": 2.63}, {"member": "5.3 on each nm²", "note": "The state on the face isn't the lowest that was found. A structure with two guests bonded lies 1.24 eV lower, in rev-vdW-DF2 on the structures' mesh, and such structures weren't sought for themselves. The top before the deep state is mainly a motion of other atoms than the one that goes in, so its prefactors are rough.", "rev-vdW-DF2": 1.9, "RPBE": 2.11, "BEEF-vdW": 2.08, "r²SCAN+rVV10": 2.12}], "agreement": {"margin": 0.05, "all methods": {"on_each_member's_sign": {"agree": 2, "disagree": 0}, "on_each_pair's_order": {"agree": 1, "disagree": 0}}, "RPBE against rev-vdW-DF2": {"on_each_member's_sign": {"agree": 2, "disagree": 0}, "on_each_pair's_order": {"agree": 1, "disagree": 0}, "mean_difference": 0.17, "mean_absolute_difference_as_percent_of_the_mean_size": 8.1, "mean_absolute_difference_in_changes_between_members_as_percent_of_their_mean_size": 20.5}, "BEEF-vdW against rev-vdW-DF2": {"on_each_member's_sign": {"agree": 2, "disagree": 0}, "on_each_pair's_order": {"agree": 1, "disagree": 0}, "mean_difference": 0.16, "mean_absolute_difference_as_percent_of_the_mean_size": 7.6, "mean_absolute_difference_in_changes_between_members_as_percent_of_their_mean_size": 10.3}, "r²SCAN+rVV10 against rev-vdW-DF2": {"on_each_member's_sign": {"agree": 2, "disagree": 0}, "on_each_pair's_order": {"agree": 1, "disagree": 0}, "mean_difference": 0.28, "mean_absolute_difference_as_percent_of_the_mean_size": 13.4, "mean_absolute_difference_in_changes_between_members_as_percent_of_their_mean_size": 30.8}}}]}